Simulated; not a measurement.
{"formula": "Na2Ti3Cl8", "space_group": "C2/m", "property": "lattice thermal conductivity", "of": {"temperature_K": 600}, "method": {"name": "the phonons' Boltzmann equation with three-phonon, four-phonon and isotope scattering but none by spins, and wave-like tunnelling between branches, on forces from r²SCAN+U", "program": "The DFT code, phono3py 4.13 and FourPhonon 1.3, with our own scripts for the force constants", "known_error": "In our tests near 300 K, some in PBEsol, crystals that were too anharmonic for this method or had imaginary modes came out at 0.3 to 4 times the measured value."}, "notes": ["The forces are those of the ferrimagnetic state that was calculated, at 0 K. Heat that the spins carry is left out, and so is their scattering of phonons. That scattering would lower the lattice's part, above all where the spins are disordered. In our test at 300 K, MnF₂, MnO and MnTe, and NiO and Fe₂O₃ with a U, came out at 0.7 to 1.4 times their measured conductivities, but Cr₂O₃ at 3.4 times.", "An element's sites are numbered in the order in which the structure lists them.", "Wavevectors q are in the reciprocal axes of the conventional cell.", "The remaining notes are on the crystal's structure and ground state.", "In our tests on five chlorides and bromides, the gap in r²SCAN with a U was up to 1.5 eV too narrow.", "r²SCAN+U can choose the wrong magnetic order, or give one to a crystal that really has none.", "With a U, an order of the d orbitals can distort a crystal far more than it really does."], "caution": "Some of these results are doubtful; see the notes after them.", "structure": {"cell": {"a": 12.961, "b": 7.519, "c": 7.844, "beta": 123.49}, "sites": [["Na", "4i", 0.3412, 0, 0.5262], ["Ti", "2a", 0, 0, 0], ["Ti", "4e", 0.25, 0.25, 0], ["Cl", "4i", 0.0959, 0, 0.7859], ["Cl", "4i", 0.3994, 0, 0.2211], ["Cl", "8j", 0.1605, 0.2384, 0.2216]], "relaxed_in": "r²SCAN+U (U = 1.4 eV on Ti)", "starting_structure": "a measured one from the Crystallography Open Database"}, "values": {"conductivity_W_per_m_K": null}, "ground_state": {"method": "r²SCAN+U", "program": "dft", "energy_above_hull_meV_per_atom": 3, "magnetic_order": "ferrimagnetic", "kind_of_order_is_decided_in_this_method": false}, "notes_on_the_results": {"notes": ["The conductivity isn't settled, since in displacements as large as thermal motion's at 600 K the cubic forces are 34.8% of the harmonic ones, and we trust force constants of the lattice at rest only up to 30%. The fitted force constants give no imaginary phonon.", "Its phonons' widths are on average 8.2% of their frequencies, where we trust this perturbation theory only up to 8%. Without four-phonon scattering, whose calculated rates are unsure once they are so high, the mean width would be 4.8%. The solution itself came to 0.94 W/(m K), as a mean over directions. That and the figures below may be far off, and count as no values. In our tests, crystals that were too anharmonic mostly came out at 0.4 to 0.9 times their measured conductivities, but CuI at 4 times. The force constants were fitted to the forces in 108 randomly displaced supercells, with Born charges found by perturbation theory with PBEsol+U, on the crystal as relaxed in that, with a U of 4 eV on Ti.", "By direction, the solution came to 1.02 W/(m K) along a, 1.07 along b and 0.82 along c, and its principal values are 0.72, 1.02 and 1.07. The lowest lies 1° from the normal to a and b.", "The heat capacity is 1.66 MJ/(m³ K). In displacements as large as classical thermal motion's, the cubic forces are 35% of the harmonic ones. The strongest bonds set that figure, which says little of a loosely held atom. Over all the modes, most of which carry little heat, the phonons' widths are on average 8.2% of their frequencies, and would be 4.8% without four-phonon scattering. Four-phonon collisions make 18% of the scattering of those that carry the heat.", "Half of the heat is carried by phonons below 43 cm⁻¹, and nine tenths below 116, in a spectrum that reaches 307. Half is carried by free paths of over 6.2 nm, in modes that hold 1.4% of the heat capacity. Half is carried by phonons that are faster than 2.1 km/s, and half by those that live longer than 2.7 ps. These medians follow whichever modes still carry the heat, so more scattering can raise them.", "By frequency, in steps of 20 cm⁻¹ from zero, the shares of the heat are 15, 30, 26, 11, 5, 3, 2, 1, 1 and 1%, with 4% above 200. By branch, counted from the lowest at each wavevector, the first 6 carry 21, 34, 23, 3, 2 and 2%, and the other 33 together 15%.", "These are the 8 modes with the largest shares of the heat on this mesh of 630 wavevectors, each with its number of equivalent wavevectors, its frequency, speed and lifetime, and their joint share: branch 3 at q = (0, 1/9, 0), ×2, 20 cm⁻¹, 4.1 km/s, 19 ps, 2.9%; branch 2 at q = (1/5, 0, 0), ×2, 13 cm⁻¹, 2.5 km/s, 30 ps, 2.2%; branch 3 at q = (1/5, 1/9, 0), ×4, 30 cm⁻¹, 3.8 km/s, 6.7 ps, 1.9%; branch 2 at q = (0, 1/9, 0), ×2, 11 cm⁻¹, 2.3 km/s, 36 ps, 1.8%; branch 2 at q = (1/5, 0, −1/7), ×2, 15 cm⁻¹, 2.3 km/s, 26 ps, 1.7%; branch 1 at q = (1/5, 1/9, −1/7), ×4, 16 cm⁻¹, 2.1 km/s, 17 ps, 1.6%; branch 2 at q = (1/5, 1/9, −1/7), ×4, 17 cm⁻¹, 2.4 km/s, 13 ps, 1.5%; branch 3 at q = (0, 0, 1/7), ×2, 31 cm⁻¹, 4.1 km/s, 6.6 ps, 1.4%. The modes nearest Γ also stand for the longer waves that the mesh misses, so their shares, and those of the lowest frequencies, depend on the mesh. The four-phonon rates are sampled at random, so the lifetime and share of a mode that is scattered mostly that way can be far off.", "It would be 17% higher without four-phonon scattering, the same with one isotope of each element, and the same by relaxation times, which treat every collision as resisting the flow. Tunnelling between modes gives 30% of it, or 0.28 W/(m K), which is left out of the shares of the heat above. Our own correction for the longest sound waves, which phono3py's mesh samples poorly, gives 8% of the conductivity. In grains of 100 nm, whose walls scatter every phonon, it is 0.86 W/(m K), or 91% as much. That includes 0.28 W/(m K) of tunnelling, which was calculated again with the walls' scattering added to the modes' widths. Of the heat in those grains, tunnelling aside, half is carried below 46 cm⁻¹ and nine tenths below 124, and the lowest three branches carry 75%. With tunnelling, the conductivity within such a grain is 0.94 W/(m K) along a, 0.97 along b and 0.74 along c. Tunnelling isn't calculated again for the mean values without four-phonon scattering and with one isotope of each element, but is held at 0.28 W/(m K).", "By the fitted force constants, the lowest optical mode at Γ is 88 cm⁻¹, with 55% of its kinetic energy on Cl (36% on Cl3 and 19% on Cl2) and 45% on Ti (30% on Ti2 and 14% on Ti1); and the lowest mode of the waves that double the cell, at q = (0, 0, 1/2), is 31 cm⁻¹, moving the atoms mostly along b, with 62% of its kinetic energy on Cl (23% on Cl3 and 22% on Cl1) and 37% on Ti (27% on Ti2 and 11% on Ti1). Under 40 cm⁻¹ the fit can be off by tens of cm⁻¹, and can hide a weak instability. A mode can be low because its atoms are heavy, so these shares needn't show which atom is held most loosely.", "At 600 K its phonons are strongly damped. Heat then also shifts their frequencies, which is left out, and can change the value by a third or more.", "A separate calculation of its harmonic spectrum, by frozen waves, found no imaginary mode at its own wavevectors.", "The remaining notes are on the crystal's structure and ground state.", "Its volume ends 11% larger than in the measured structure from which it began, which is beyond the usual error.", "The crystal's structure is within 0.1 Å of space group R-3m.", "The crystal's relaxation began in space group R3m with 13 atoms in the primitive cell, and didn't keep that symmetry.", "The magnetic order is undecided, since the lowest states are too close to rank with confidence."]}, "run_times": {"this_property": ["Drawing of randomly displaced supercells: 2 s on 4 vCPUs (AMD EPYC).", "r²SCAN+U single point, 67 runs (spin-polarised): from 44 s (39 atoms, 4 k-points) to 7.9 min (52 atoms, 4 k-points) on 4 vCPUs, summing to 2.6 h.", "r²SCAN+U single point, 45 runs (spin-polarised): from 14 s (39 atoms, 4 k-points) to 2.3 min (65 atoms, 2 k-points) on 16 vCPUs, summing to 28 min.", "PBEsol+U single point, 5 runs (13 atoms, spin-polarised): from 7 s (16 k-points, light settings) to 66 s (5×5×5 k-mesh) on 4 vCPUs (Intel Xeon), summing to 2.1 min.", "PBEsol+U search for the lowest filling of the orbitals, 2 runs (13 atoms, 2×2×2 k-mesh, spin-polarised, light settings): 9 to 91 s each on 4 vCPUs (Intel Xeon).", "PBEsol+U relaxation (13 atoms, 3×3×3 k-mesh, spin-polarised, 4 steps): 28 s on 4 vCPUs (Intel Xeon 6975P-C).", "PBEsol+U single point with band energies, 2 runs (13 atoms, 5×5×5 k-mesh, spin-polarised): 16 s (bands at 10 k-points) and 64 s (bands at 86 k-points) on 4 vCPUs.", "PBEsol+U DFPT permittivity and Born charges with their ground state (13 atoms, 3×3×3 k-mesh, further k-points of its own for the field's response, spin-polarised): 2.2 min on 4 vCPUs (Intel Xeon 6975P-C).", "phono3py and FourPhonon, phonon Boltzmann transport with three-phonon scattering and randomly sampled four-phonon processes, after a fit of force constants to given forces (13 atoms, 630 three-phonon q-points): 6.2 min on 16 vCPUs (AMD EPYC).", "Together these used 20 vCPU-hours."]}}